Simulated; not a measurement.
{"property": "core-level binding energies and their shifts (XPS)", "surface": "Si₀.₅Ge₀.₅(100)-(2×1), with one H on each dimer atom", "species": "MoO2Cl2 (dichlorodioxomolybdenum), after a reaction on the surface. It is split into Cl2HMoO (with H from the slab, bonded to the surface's Ge) and O (bonded to the surface's Si). Within the adsorbate 1 Mo–O bond opened. Within the slab 1 Si–Si and 1 Ge–H bonds opened.", "structure_from": "r²SCAN+rVV10 in our DFT code relaxed it, after a search with a learned potential. That search was for the whole adsorbate and met this product on the way, so other products may lie lower, and the barrier to it wasn't calculated. In that functional it lies at -1.14 eV from the clean slab and the free adsorbate.", "series": ["Core levels of the products of the adsorption of compounds of Mo on Si₀.₅Ge₀.₅(100)-(2×1), with one H on each dimer atom, changing the ligands", "Core levels of the products of the adsorption of MoO2Cl2 on H-ended (100) faces, changing the semiconductor", "Core levels of the products of the adsorption of MoO2Cl2 on Si₀.₅Ge₀.₅(100), changing how the surface is ended"], "slab": "The slab was cut from the bulk crystal, with 7 atomic layers and an H-capped back. The lowest 2 layers and their H are held. Here its cell has 28 Si, 28 Ge, 24 H, Mo, 2 O and 2 Cl in all, on 1.22 nm², which makes 0.82 of the added species per nm². The alloy is one random arrangement, with each layer half Ge and every dimer Si–Ge, whereas Ge gathers at a real face.", "definition": "A binding energy is the energy that takes one electron out of that atom's core shell, with the other electrons relaxed and the nuclei held, as in the main line of an X-ray photoelectron spectrum (XPS). It counts from the clean face's vacuum level, with the substrate's own lines held where they are on the clean face, as spectra are aligned in practice. A measured spectrum counts from the sample's Fermi level, and so lies several eV lower, so it's the distances between the lines here, the substrate's included, that compare with one. A shift is this line less the other, so that a positive one is a higher binding energy. Its initial-state part is the change in the depth of the shell's Kohn–Sham level without a hole, and its final-state part is the rest, which is negative where the hole is better screened. Satellites, multiplets and vibrations are left out.", "method": "Plane-wave PAW DFT in VASP 6.6.1, in r²SCAN, HSE06 and PBEsol, all on that one structure, with a cutoff of 450 eV, real-space projectors, Gaussian smearing of 0.05 eV, a shifted 2×2 mesh, and the Coulomb kernel cut off across the vacuum. The PAW files are Si_GW, Ge_d, H, Mo_sv, O and Cl_GW. Each energy is the difference of two self-consistent total energies, with and without the hole (ΔSCF). The hole is spherical and has no spin, and the rest of the core is frozen. The runs have no spin. The electron leaves the slab. Our own classical correction turns the thin slab, with a hole in every cell, into a thick solid with one hole. It treats the hole as a charge in a layered dielectric (after Komsa and Pasquarello, Phys. Rev. Lett. 110, 095505, 2013), whose permittivity is the slab's own answer to a field in r²SCAN. With a hole the bands' fillings are held, with few or no empty bands, so VASP's warnings of too few bands and of their order are expected. The energy is minimised until a step gains under 3 meV, or for at most 16 steps (twice, if those still gain over 30), in PBEsol from the ground state's orbitals, and then in each other functional from the last one's. That aims at the state which grows out of the ground state, though where the hole pulls an empty level down, electrons can drift into it. Ge's 3d shell is in the valence, so a hole in its 3p shell stands in for one in 3d. HSE06 took one point of that mesh, plus r²SCAN's change from there to the whole mesh. Charges are Bader's, from critic2, and count the hole's own. They're only a rough guide to a shift, since a hole makes its atom's basin swell, and the border between two atoms of one element moves easily. So a species' gain of Bader electrons overstates what the hole draws from the slab, most of all where its atom is bonded to the surface. A bond here is a distance within about 0.4 Å of the sum of two covalent radii.", "scale": "", "known_errors": "Our lab check was on bare and ended faces of Si, Ge, diamond and SiC, small organic molecules on Si and Ge, and bare III–V faces. r²SCAN missed 31 measured shifts between two lines of one element in one sample by 0.12 eV on average, or 25% of their mean size (HSE06 by 0.12 eV and PBEsol by 0.14 eV), and by 0.6 at most, and had the right sign in 24 of the 25 of 0.2 eV or more. It missed 6 distances between lines of unlike elements by 0.17 eV on average, or 0.06% (HSE06 by 0.16 eV and PBEsol by 0.24 eV), and by 0.3 at most. In a change of those from one species or surface to another it missed by 0.23 eV, or 25% of the changes' mean size. That met our own marks. It had no case like this one, with such a species on this sort of substrate, so these values' errors may be larger. A transition metal's own line in a compound is less sure: r²SCAN missed 6 measured shifts of Ti, Cr, Fe and Co between gases by 0.45 eV on average, or 18% (HSE06 by 0.30 eV). The scale of Mo is set in a metallic crystal, and carries over to other materials less well. On such scales r²SCAN's binding energies of gases were off from measurements by -0.1 to +0.1 eV for Sn, -1.2 to -0.3 eV for Ti, -1.1 to -0.3 eV for Cr, +0.3 to +0.4 eV for Fe and +0.2 to +0.9 eV for Co (at most 0.3%), and no other element was tested. A distance between such a line and another element's has that error too, and shifts between like compounds should be surer. On the molecules by which we chose the PAW files, r²SCAN's shifts differed on average from those of all-electron PySCF, whose whole core relaxes, by 0.17 eV for Mo (3%; 4 molecules; 0.04 eV in the final-state part alone), 0.03 eV for O (2%; 8 molecules; 0.05 eV in the final-state part alone), 0.09 eV for Cl (3%; 7 molecules; 0.03 eV in the final-state part alone), 0.18 eV for Si (7%; 6 molecules; 0.11 eV in the final-state part alone) and 0.04 eV for Ge (1%; 5 molecules; 0.10 eV in the final-state part alone). In tests on a few insulators and semiconductors, a line moved by 0.03 eV on average and 0.16 at most with the holes twice as far apart, at the same coverage (21 holes, in PBEsol); by 0.03 eV on average and 0.10 at most with a thicker slab (9 holes, in PBEsol); by 0.01 eV on average and 0.08 at most with a finer k-mesh (15 holes, in PBEsol); by 0.03 eV on average and 0.13 at most with a cutoff of 600 eV and exact projectors (9 holes, in r²SCAN). Between our thin slabs of one compound, the distance of the substrate's own lines from each other varies by up to about 0.4 eV (0.7 in SrTiO₃). No shift of a surface species from a free molecule was checked against measurements, and such a one also has the error of the face's vacuum level. The lines are for this coverage, and include the field of the species in the other cells. In three PBEsol tests outside metals, a quarter of the coverage moved a line by 0.14 to 0.37 eV, or 14 to 27% of the species' change to the vacuum level. A line also depends on its structure: bonds 0.02 Å shorter moved one molecule's Hf 4f by 0.22 eV.", "substrate": {"about": "Its own lines are of a hole on one atom near the clean slab's middle, which is only 4 Å under its outermost atoms, moved by their initial-state shifts to the mean of that element's atoms there.", "binding_energy_eV": {"Si 2p3/2": {"r²SCAN": 103.95, "HSE06": 104.0, "PBEsol": 104.08}, "Ge 3d5/2": {"r²SCAN": 33.63, "HSE06": 33.68, "PBEsol": 33.69}}, "standard_deviation_of_those_atoms'_levels_in_r²SCAN_eV": {"Si": 0.18, "Ge": 0.12}, "electronic_permittivity_in_the_slab's_middle_in_r²SCAN": 12.5, "change_of_the_vacuum_level_from_the_clean_face's_in_r²SCAN_eV": 0.22}, "lines": [{"line": "Mo 3d5/2", "atom": "Mo1", "which_is": "Mo in Cl2HMoO, bonded to O, H and 2 Cl, and to Ge of the surface", "atoms_like_it_with_itself": 1, "bond_lengths_ang": {"O": [1.66], "H": [1.68], "Cl": [2.27, 2.28], "surface Ge": [2.63]}, "height_over_the_clean_face's_outermost_heavy_atom_ang": 2.4, "rerun": "So r²SCAN and HSE06 were run again from r²SCAN's own ground state, which stops sooner, with less of that transfer, and those are the values here. Where a transfer is real, the first value may be the better one. PBEsol's correction for the images takes the new dipole too. At first r²SCAN gave 234.96 eV.", "doubt": "Its energy was slow to settle, probably as electrons drifted into a level that the hole pulls down. So every functional's value may include some or all of that transfer, and a measured line may be split, or lie higher. ", "binding_energy_eV": {"r²SCAN": 235.26, "HSE06": 235.65, "PBEsol": 234.79}, "shifts": [{"from": "free MoO2Cl2's Mo bonded to 2 O and 2 Cl", "eV": {"r²SCAN": -4.35, "HSE06": -4.62, "PBEsol": -4.35}, "initial-state_part_in_r²SCAN_eV": -1.37, "final-state_part_in_r²SCAN_eV": -2.98}], "in_r²SCAN": {"bader_charge_without_and_with_the_hole_e": [1.83, 1.46], "species'_gain_of_bader_electrons_with_the_hole": 0.72, "correction_for_the_hole's_images_already_included_eV": 2.45}}, {"line": "O 1s", "atom": "O2", "which_is": "O, bonded to 2 Si of the surface", "atoms_like_it_with_itself": 1, "bond_lengths_ang": {"surface Si": [1.63, 1.63]}, "height_over_the_clean_face's_outermost_heavy_atom_ang": -1.4, "binding_energy_eV": {"r²SCAN": 535.76, "HSE06": 535.65, "PBEsol": 535.78}, "shifts": [{"from": "free MoO2Cl2's O bonded to Mo", "eV": {"r²SCAN": -2.63, "HSE06": -2.79, "PBEsol": -2.68}, "initial-state_part_in_r²SCAN_eV": -1.41, "final-state_part_in_r²SCAN_eV": -1.22}], "in_r²SCAN": {"bader_charge_without_and_with_the_hole_e": [-1.66, -0.99], "species'_gain_of_bader_electrons_with_the_hole": 0.2, "correction_for_the_hole's_images_already_included_eV": 2.32}}, {"line": "Cl 2p3/2", "atom": "Cl3", "which_is": "Cl in Cl2HMoO, bonded to Mo", "atoms_like_it_with_itself": 2, "bond_lengths_ang": {"Mo": [2.27]}, "height_over_the_clean_face's_outermost_heavy_atom_ang": 3.5, "doubt": "Its energy was slow to settle, probably as electrons drifted into a level that the hole pulls down. So every functional's value may include some or all of that transfer, and a measured line may be split, or lie higher. ", "binding_energy_eV": {"r²SCAN": 203.8, "HSE06": 203.84, "PBEsol": 203.84}, "shifts": [{"from": "free MoO2Cl2's Cl bonded to Mo", "eV": {"r²SCAN": -2.74, "HSE06": -2.75, "PBEsol": -2.73}, "initial-state_part_in_r²SCAN_eV": -0.69, "final-state_part_in_r²SCAN_eV": -2.05}], "in_r²SCAN": {"bader_charge_without_and_with_the_hole_e": [-0.49, 0.1], "species'_gain_of_bader_electrons_with_the_hole": 0.44, "range_of_the_like_atoms'_initial-state_shifts_from_this_one_eV": [0.0, 0.05], "correction_for_the_hole's_images_already_included_eV": 2.81}}, {"line": "O 1s", "atom": "O4", "which_is": "O in Cl2HMoO, bonded to Mo", "atoms_like_it_with_itself": 1, "bond_lengths_ang": {"Mo": [1.66]}, "height_over_the_clean_face's_outermost_heavy_atom_ang": 3.2, "doubt": "Its energy was slow to settle, probably as electrons drifted into a level that the hole pulls down. So every functional's value may include some or all of that transfer, and a measured line may be split, or lie higher. ", "binding_energy_eV": {"r²SCAN": 536.0, "HSE06": 536.08, "PBEsol": 536.12}, "shifts": [{"from": "free MoO2Cl2's O bonded to Mo", "eV": {"r²SCAN": -2.39, "HSE06": -2.36, "PBEsol": -2.34}, "initial-state_part_in_r²SCAN_eV": 0.07, "final-state_part_in_r²SCAN_eV": -2.46}], "in_r²SCAN": {"bader_charge_without_and_with_the_hole_e": [-0.74, -0.51], "species'_gain_of_bader_electrons_with_the_hole": 0.59, "correction_for_the_hole's_images_already_included_eV": 2.55}}, {"line": "Si 2p3/2", "atom": "Si5", "which_is": "surface Si bonded to Si and 2 Ge, and to O of the species", "atoms_like_it_with_itself": 1, "bond_lengths_ang": {"Si": [2.33], "Ge": [2.39, 2.4], "species O": [1.63]}, "height_over_the_clean_face's_outermost_heavy_atom_ang": -2.6, "binding_energy_eV": {"r²SCAN": 104.78, "HSE06": 104.82, "PBEsol": 104.8}, "shifts": [{"from": "the substrate's own line", "eV": {"r²SCAN": 0.82, "HSE06": 0.82, "PBEsol": 0.72}, "initial-state_part_in_r²SCAN_eV": 0.52, "final-state_part_in_r²SCAN_eV": 0.3}], "in_r²SCAN": {"bader_charge_without_and_with_the_hole_e": [1.12, 0.2], "correction_for_the_hole's_images_already_included_eV": 2.29}}, {"line": "Ge 3d5/2", "atom": "Ge6", "which_is": "surface Ge bonded to 3 Si, and to Mo of the species", "atoms_like_it_with_itself": 1, "bond_lengths_ang": {"Si": [2.41, 2.42, 2.45], "species Mo": [2.63]}, "height_over_the_clean_face's_outermost_heavy_atom_ang": 0.0, "binding_energy_eV": {"r²SCAN": 33.77, "HSE06": 33.91, "PBEsol": 33.8}, "shifts": [{"from": "the substrate's own line", "eV": {"r²SCAN": 0.14, "HSE06": 0.22, "PBEsol": 0.12}, "initial-state_part_in_r²SCAN_eV": 0.08, "final-state_part_in_r²SCAN_eV": 0.06}], "in_r²SCAN": {"bader_charge_without_and_with_the_hole_e": [-0.19, -0.82], "correction_for_the_hole's_images_already_included_eV": 2.44}}, {"line": "Si 2p3/2", "atom": "Si7", "which_is": "surface Si bonded to 2 Si and Ge, and to O of the species", "atoms_like_it_with_itself": 1, "bond_lengths_ang": {"Si": [2.32, 2.35], "Ge": [2.37], "species O": [1.63]}, "height_over_the_clean_face's_outermost_heavy_atom_ang": -1.0, "binding_energy_eV": {"r²SCAN": 104.65, "HSE06": 104.68, "PBEsol": 104.68}, "shifts": [{"from": "the substrate's own line", "eV": {"r²SCAN": 0.69, "HSE06": 0.68, "PBEsol": 0.6}, "initial-state_part_in_r²SCAN_eV": 0.24, "final-state_part_in_r²SCAN_eV": 0.45}], "in_r²SCAN": {"bader_charge_without_and_with_the_hole_e": [0.96, -0.07], "correction_for_the_hole's_images_already_included_eV": 2.34}}], "agreement_of_the_functionals": {"shifts_whose_sign_they_agree_on": 7, "shifts_whose_sign_they_disagree_on": 0, "their_mean_span": "0.11 eV, or 6% of the shifts' mean size"}, "clean_face's_top_atoms'_binding_energies_in_r²SCAN_eV": ["Ge bonded to H, 2 Ge and Si, 0.0 Å deep: 33.85", "Si bonded to H and 3 Ge, 0.0 Å deep: 104.17", "Ge bonded to H, 2 Si and Ge, 0.0 Å deep: 33.84", "Ge bonded to H and 3 Si, 0.0 Å deep: 33.86", "Si bonded to H, Si and 2 Ge, 0.1 Å deep: 104.14", "Si bonded to H, 2 Si and Ge, 0.1 Å deep: 104.13", "Ge bonded to Si and 3 Ge, 1.2 Å deep: 33.63", "Si bonded to Si and 3 Ge, 1.3 Å deep: 103.95"], "structure": {"about": "In Å, with z along the outward normal. The atoms with lines are numbered, and the rest of the species and the slab's nearest atoms follow.", "cell_ang": [[11.067, 0.0, 0.0], [0.0, 11.067, 0.0], [0.0, 0.0, 23.0]], "atoms": ["Mo1 0.00 0.00 0.00", "O2 -3.31 0.51 -3.85", "Cl3 0.67 1.89 1.05", "O4 0.27 -1.44 0.78", "Si5 -2.51 -0.27 -5.04", "Ge6 0.62 -0.66 -2.47", "Si7 -4.39 1.64 -3.39", "H 1.52 0.17 -0.70", "Cl -2.11 0.25 -0.84", "Si -3.35 3.39 -2.27", "Si -1.13 -1.67 -3.78", "Si -5.51 2.72 -5.15", "Ge -6.19 0.60 -2.26", "Ge -4.04 -1.49 -6.42", "Ge -1.31 1.25 -6.45", "Si 1.49 1.23 -3.69", "Si 2.36 -2.37 -2.46", "H -8.36 2.80 -1.13", "H -2.98 3.14 -0.85", "H 2.68 -2.74 -1.05", "H -2.46 -2.89 -1.10", "Si -7.90 2.31 -2.47", "H -5.91 0.21 -0.80", "Si -6.84 4.02 -3.73", "Ge 2.82 -0.05 -5.21"]}, "run_times": ["the ground state of a slab in VASP, in PBEsol and then r²SCAN, with its answer to a field (85 atoms): 631 s on 16 vCPUs (AMD EPYC).", "the ground state of a slab in VASP, in PBEsol and then r²SCAN and then HSE06 (85 atoms): 1,289 s on 16 vCPUs (AMD EPYC).", "a core hole of a slab in VASP, in PBEsol and then r²SCAN, 7 runs (85 atoms): 453 to 951 s each on 16 vCPUs (AMD EPYC, Intel Xeon).", "a core hole of a slab in VASP, in PBEsol and then r²SCAN and then HSE06, 7 runs (85 atoms): 715 to 1,456 s each on 16 vCPUs (AMD EPYC).", "a core hole of a slab in VASP, in r²SCAN (85 atoms): 490 s on 16 vCPUs (Intel Xeon).", "a core hole of a slab in VASP, in r²SCAN and then HSE06 (85 atoms): 1,317 s on 16 vCPUs (Intel Xeon)."]}